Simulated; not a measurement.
{"formula": "NH4HS2O7", "space_group": "P2_1/c", "property": "orbital make-up of the electronic states", "method": {"name": "r²SCAN+rVV10, with Löwdin's projections of the states", "program": "our DFT code", "known_error": "In our tests on 61 crystals, our DFT code and VASP agreed within 0.05 eV on a centre and 1 point on a share nine times in ten, but another choice of orbitals often changes a share by 10 to 60% of itself, and typically moves a centre by 0.1 eV, or by 0.3 for an early metal's d and 0.7 for a metal's p."}, "notes": ["Our DFT code projects the states on free atoms' orbitals, made orthogonal by Löwdin's method, and our own script averages over energy, so counts and shares are approximate.", "A shell's centre is the mean energy of the middle 80% of its filled states, over all its element's atoms, and its marks are the means around their 10% and 90% points. Its count includes its share of the bonds, so a formally empty shell has one too.", "Energies are from the valence-band top, and states are counted down to −12 eV. A shell may have gaps between its marks, so its centre is a mean and needn't be a level. Weight in a distant band can pull a mark far out, and the centre too.", "The shares of the highest filled and the lowest empty state are means over any states that are degenerate with them. Those within 0.3 eV can differ, since a flatter band nearby can outweigh that state.", "The remaining notes are on the crystal's structure and ground state.", "In a crystal of molecules, the gap in r²SCAN+rVV10 was typically 35 to 45% narrower than by G₀W₀ in our tests."], "caution": "Some of these results are doubtful; see the notes after them.", "values": {"filled_shells": {"N 2p": {"electrons_per_atom": 4.2, "centre_eV": -6.08, "lower_mark_eV": -6.9, "upper_mark_eV": -4.3}, "H 1s": {"electrons_per_atom": 0.4, "centre_eV": -6.56, "lower_mark_eV": -9.0, "upper_mark_eV": -5.1}, "S 3p": {"electrons_per_atom": 1.4, "centre_eV": -6.3, "lower_mark_eV": -10.5, "upper_mark_eV": -3.0}, "O 2p": {"electrons_per_atom": 4.8, "centre_eV": -2.83, "lower_mark_eV": -7.2, "upper_mark_eV": -0.5}}, "shares_within_0.3_eV_of_the_valence_band_top_percent": {"O 2p": 98, "N 2p": 1, "the rest": 1}, "shares_within_0.3_eV_of_the_conduction_band_bottom_percent": {"H 1s": 24, "O 2p": 16, "S 3p": 3, "the rest": 57}, "shares_of_the_highest_filled_state_percent": {"O 2p": 98, "N 2p": 2, "the rest": 1}, "shares_of_the_lowest_empty_state_percent": {"H 1s": 26, "O 2p": 14, "S 3p": 2, "the rest": 58}}, "structure": {"cell": {"a": 7.222, "b": 10.592, "c": 8.425, "beta": 106.75}, "sites": [["N", "4e", 0.1677, 0.2064, 0.0354], ["H", "4e", 0.086, 0.2569, 0.6056], ["H", "4e", 0.0855, 0.1477, 0.9463], ["H", "4e", 0.2145, 0.2207, 0.4769], ["H", "4e", 0.2832, 0.1592, 0.1103], ["H", "4e", 0.3909, 0.5472, 0.2135], ["S", "4e", 0.1826, 0.5581, 0.8895], ["S", "4e", 0.4137, 0.6041, 0.6702], ["O", "4e", 0.0176, 0.6268, 0.7896], ["O", "4e", 0.1939, 0.0726, 0.3471], ["O", "4e", 0.2263, 0.5866, 0.0647], ["O", "4e", 0.2356, 0.6018, 0.5413], ["O", "4e", 0.3753, 0.6263, 0.8465], ["O", "4e", 0.4397, 0.194, 0.8301], ["O", "4e", 0.4946, 0.032, 0.1839]], "relaxed_in": "r²SCAN+rVV10", "starting_structure": "a calculated one from the Materials Project"}, "ground_state": {"method": "r²SCAN+rVV10", "program": "our DFT code", "energy_above_hull_meV_per_atom": 4, "magnetic_order": "none"}, "notes_on_the_results": {"notes": ["What a shell has below the lowest energy that is counted, as in the 2s bands of N, O and F, is left out, so its count can be short. That limit may run through a band here, so the marks and centres of S 3p may depend on it.", "The rest of the states lies in shells that aren't named, such as most elements' outer s, or in no orbital, as between the atoms. At the conduction-band bottom it is so large that the named shells are a poor description."]}, "run_times": {"this_property": ["Our DFT code, r²SCAN+rVV10 single point with density of states (60 atoms, 36 k-points, 336-point k-mesh for the density of states): 76 s on 16 vCPUs (AMD EPYC)."]}}